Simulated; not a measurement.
{"formula": "Hf3Co2Ru", "space_group": "P4/mmm", "property": "optical response and colour of a metal", "method": {"name": "r²SCAN", "program": "dft", "known_error": "In our tests on 21 metals, its reflectance near 633 nm missed the measured one by 4 percentage points in the median, but by 19 to 28 in copper, TiN and AuAl₂, and in an earlier test by 38 in VN."}, "notes": ["The spectrum is that of independent particles, without local fields or spin–orbit coupling. The free electrons' damping isn't calculated, but taken as 0.1 eV. The transitions between bands are smeared by 0.1 eV, and their lifetimes, which would smooth peaks and dips, are left out.", "A reflectance is a flat surface's at normal incidence, and the colour is that of its mirror reflection in daylight. They and ε are means over polarisations. The film is free-standing and has that mean ε, and the sunlight is AM1.5G. The sphere is far smaller than the wavelength, and a value for a range is a mean over photon energy. The dip is the lowest clear local minimum from 390 to 750 nm, and its place is only rough.", "These are the figures of the magnetic order that is given, and can change much with that order. The plasma energy and colour can be far off if the moments are false.", "The lowest plasmon is taken as the first energy at which ε₁ rises through zero with an ε₂ under 2, or under 5 if that zero is sharp. The strongest peak of energy loss can lie far higher. Over 8 eV ε₁ often grazes zero, so the plasmon can be many eV wide, and another zero could have counted. Its energy hasn't been tested against measurement.", "The remaining notes are on the crystal's structure and ground state.", "r²SCAN puts the magnetic metals Cr, Fe and Co too low in energy beside many of their compounds, so one that has been made can seem unstable, most of all where that element is among its competing phases.", "r²SCAN can give a metal moments that are too large, or that the real one lacks, and can choose the wrong order."], "structure": {"cell": {"a": 3.187, "c": 9.604}, "sites": [["Hf", "1a", 0, 0, 0], ["Hf", "2g", 0, 0, 0.3297], ["Co", "2h", 0.5, 0.5, 0.1661], ["Ru", "1d", 0.5, 0.5, 0.5]], "relaxed_in": "r²SCAN", "starting_structure": "a calculated one from the Alexandria database"}, "values": {"unscreened_plasma_energy_of_free_electrons_eV": 3.99, "least_unscreened_plasma_energy_over_polarisations_eV": 3.42, "polarisation_of_plasmon_and_onset": "across c", "lowest_plasmon_eV": 16.67, "interband_onset_eV": null, "reflectance_percent": {"450 nm": 50, "550 nm": 45, "633 nm": 45, "650 nm": 46}, "permittivity_at_633_nm": {"ε1": 8.6, "ε2": 16}, "dip_in_reflectance": {"wavelength_nm": 600, "reflectance_percent": 44}, "interband_ε2": {"0.5 eV": 47, "0.75 eV": 24, "1 eV": 17, "1.25 eV": 15, "1.5 eV": 16, "2 eV": 16, "3 eV": 19, "5 eV": 14}, "colour_CIELAB": {"L*": 73, "a*": 1, "b*": -5, "C*": 5}, "sunlight_absorbed_by_an_opaque_piece_percent": 50, "daylight_through_a_10_nm_film_percent": 26, "width_of_hyperbolic_range_eV": 0.0, "absorption_of_a_small_sphere_in_water_um2_per_um3": {"400 to 700 nm": 10, "700 to 1350 nm": 6.1}, "mean_interband_ε2_from_800_to_2500_nm": 21}, "ground_state": {"method": "r²SCAN", "program": "dft", "energy_above_hull_meV_per_atom": 11, "magnetic_order": "ferromagnetic"}, "notes_on_the_results": {"notes": ["The free electrons' plasma energy is 3.99 eV (4.3 across c and 3.4 along c). The plasmon is given for light polarised across c, where the crystal conducts best. That polarisation's ε₁ first rises through zero at 1.07 eV, but with an ε₂ of 17 that is too damped to count as a plasmon. The lowest zero that is sharp, or has little loss, is the plasmon at 16.67 eV.", "Up to 8 eV, the mean ε₂ of the transitions between bands has a local peak of 21 at 2.8 eV. For light polarised across c, the ε₂ of the transitions between bands is already over 1 at 0.3 eV, the lowest energy that is looked at, so no onset is given. A clear window, in which it stays under 1 just above the plasmon, is looked for only where the plasmon lies under 5 eV.", "At 633 nm, depending on the polarisation, it reflects 44% across c and 47% along c, a contrast of 2 points by the unrounded values.", "The absorption of a small sphere of it in water has no strong, clear peak between 0.5 and 5 eV, but rises to 39 μm² per μm³ by 5 eV. The sphere's plasmon needs ε₁ near −3.5 and a small ε₂."]}, "run_times": {"this_property": ["r²SCAN single point with independent-particle optics (6 atoms, 968 k-points, 484-point k-mesh for the optics, 127 bands, k·p interpolation between the k-points, spin-polarised): 2.5 min on 4 vCPUs (AMD EPYC)."]}}